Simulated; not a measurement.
{"material": "amorphous B₂Ti₂O₇ on 4H-SiC", "family": "amorphous insulators on GaN and silicon carbide", "design": {"channel": "4H-SiC", "host": "B", "guest": "Ti", "share": 0.5, "nitrogen": 0}, "what": "one cell of amorphous B₂Ti₂O₇", "formula": "Ti20B20O70", "method": "Quenched from the melt with the learned potential PET-MAD, which also gave the vibrations, and relaxed with its cell in r²SCAN (our DFT code). The gap with vibrations is from one snapshot, so its difference from the gap at rest is noisy. A gap is at Γ. It passes over one filled level for every 20 anions, and up to as many empty ones that are spread over fewer than ten atoms. The optical permittivity is from r²SCAN in VASP.", "check_against_measurements": {"summary": "Barriers for holes were compared with 18 photoemission values from three groups, mostly of simple oxides on GaN. A change of insulator within one group's values was 0.63 eV off, against 1.03 eV for predicting no change, but among the metal oxides alone it was hardly better than predicting no change. Barriers for electrons failed the same check (1.6 eV off, no better than no change), and oxynitrides, the interface's own dipole and the other properties are unchecked.", "properties": {"barrier for holes": {"bar": "missed, with an error in a change of 0.63 eV, where 0.5 was allowed and predicting no change gives 1.03", "least_change_taken_as_resolved": "0.65 eV"}}, "failed": {"barrier for electrons": "an error in a change of 1.63 eV, against a bar of 0.50 and 1.60 for predicting no change"}}, "known_limit": "Against 12 measured cases on GaN and SiC, ten of this method's conduction edges were within about 0.8 eV, as often high as low. MgO's was about 3 eV too low, and that of an oxide of Al and Ti 1.5 eV too high. So a change in the barrier for electrons between insulators was no better than predicting none.", "caveats": ["By our own rule, a cell is partly crystallised if its cations' strongest Bragg peak is over half a perfect crystal's. Glassy ones have 0.15 to 0.4 of it, and some lie between.", "The hybrid's gaps of these glasses can miss those of real films by about 2 eV either way. Silica's is 9.9 eV against a measured 8.9 (Afanas'ev and Stesmans, 2000), and MgO's barriers on GaN are 2.3 eV for holes and 0.1 for electrons, against a measured 1.2 and 2.8 (Supardan and colleagues, 2019)."], "quench_ps": 13.8, "partly_crystallised": false, "density_g_cm3": 2.395, "optical_permittivity_zz": 3.053, "gap_ev": {"r2scan": 3.692, "hse06": 4.89, "dielectric_dependent_pbe0": 6.441, "dielectric_dependent_pbe0_with_vibrations": 6.307}, "cations": {"B": {"anions_around": 3.05, "median_bond_angstrom": 1.364}, "Ti": {"anions_around": 4.9, "median_bond_angstrom": 1.855}}, "largest_force_left_ev_angstrom": 0.019, "structure_from_learned_potential": {"lattice_angstrom": [[11.682, 0.0, 0.0], [0.0, 11.682, 0.0], [0.0, 0.0, 11.682]], "sites_fractional": [["B", 0.0032, 0.8248, 0.1895], ["O", 0.5048, 0.2668, 0.0231], ["O", 0.4194, 0.6946, 0.1071], ["B", 0.6518, 0.5513, 0.5155], ["O", 0.1784, 0.1011, 0.6577], ["O", 0.4108, 0.0965, 0.6617], ["O", 0.4432, 0.7892, 0.4664], ["Ti", 0.1803, 0.9528, 0.3147], ["O", 0.9196, 0.8373, 0.2742], ["O", 0.983, 0.2945, 0.2169], ["O", 0.2544, 0.5118, 0.0224], ["O", 0.1116, 0.8588, 0.2123], ["O", 0.5216, 0.164, 0.5121], ["O", 0.5963, 0.708, 0.8079], ["Ti", 0.7265, 0.31, 0.7508], ["B", 0.5557, 0.215, 0.4095], ["Ti", 0.4695, 0.9707, 0.2171], ["O", 0.0926, 0.3484, 0.6307], ["B", 0.5699, 0.4873, 0.7012], ["Ti", 0.0774, 0.9754, 0.5974], ["O", 0.0109, 0.1445, 0.0855], ["B", 0.5266, 0.155, 0.0499], ["B", 0.2287, 0.9791, 0.9548], ["O", 0.0498, 0.7457, 0.8604], ["Ti", 0.6502, 0.0446, 0.6047], ["O", 0.3966, 0.686, 0.85], ["O", 0.7437, 0.9615, 0.695], ["O", 0.126, 0.4465, 0.8183], ["O", 0.6921, 0.5003, 0.4187], ["Ti", 0.0116, 0.1846, 0.3591], ["Ti", 0.5294, 0.5601, 0.144], ["O", 0.9314, 0.5201, 0.8787], ["O", 0.49, 0.5198, 0.9869], ["O", 0.4688, 0.889, 0.0842], ["B", 0.6768, 0.0364, 0.9604], ["B", 0.8271, 0.7673, 0.2684], ["O", 0.0383, 0.1335, 0.5041], ["Ti", 0.3006, 0.985, 0.7132], ["O", 0.478, 0.2695, 0.3459], ["O", 0.4866, 0.5656, 0.7157], ["O", 0.8675, 0.3592, 0.7122], ["Ti", 0.9279, 0.6761, 0.8101], ["B", 0.8851, 0.6945, 0.0739], ["O", 0.1133, 0.0945, 0.2802], ["O", 0.9368, 0.9214, 0.6465], ["B", 0.9449, 0.2302, 0.1212], ["B", 0.7867, 0.2125, 0.9867], ["Ti", 0.1715, 0.1618, 0.1042], ["Ti", 0.6933, 0.7751, 0.9099], ["O", 0.6771, 0.1863, 0.6841], ["B", 0.1655, 0.4032, 0.3602], ["O", 0.9767, 0.7749, 0.088], ["O", 0.574, 0.8983, 0.3008], ["Ti", 0.485, 0.3815, 0.9192], ["Ti", 0.3282, 0.64, 0.9837], ["B", 0.8371, 0.8921, 0.6988], ["O", 0.2433, 0.0322, 0.0587], ["Ti", 0.2005, 0.3919, 0.9364], ["O", 0.132, 0.9256, 0.4569], ["O", 0.0375, 0.4196, 0.0291], ["O", 0.8777, 0.5068, 0.2836], ["O", 0.7578, 0.7365, 0.3564], ["O", 0.9377, 0.5759, 0.0773], ["O", 0.9677, 0.5918, 0.6821], ["O", 0.5621, 0.9231, 0.5531], ["O", 0.6203, 0.6609, 0.5199], ["O", 0.8598, 0.1543, 0.3488], ["O", 0.1834, 0.2421, 0.9756], ["O", 0.6706, 0.5004, 0.1621], ["O", 0.6428, 0.4763, 0.6117], ["O", 0.3476, 0.3678, 0.8668], ["O", 0.5718, 0.0857, 0.9652], ["Ti", 0.1614, 0.2318, 0.564], ["O", 0.7733, 0.0963, 0.9903], ["O", 0.1294, 0.9174, 0.9355], ["Ti", 0.5797, 0.7604, 0.3936], ["Ti", 0.3651, 0.3424, 0.2738], ["O", 0.3333, 0.9678, 0.295], ["O", 0.8056, 0.7016, 0.1706], ["O", 0.8292, 0.7036, 0.9614], ["O", 0.8235, 0.7907, 0.7625], ["O", 0.2782, 0.4178, 0.38], ["O", 0.7418, 0.2771, 0.9015], ["O", 0.2654, 0.2565, 0.1935], ["O", 0.6017, 0.7366, 0.0381], ["O", 0.3068, 0.9906, 0.8693], ["O", 0.3879, 0.8729, 0.6466], ["O", 0.8457, 0.2668, 0.0719], ["B", 0.4121, 0.1658, 0.5694], ["B", 0.499, 0.7788, 0.0748], ["O", 0.6657, 0.208, 0.3709], ["O", 0.6889, 0.9253, 0.9284], ["O", 0.7463, 0.0613, 0.4862], ["O", 0.5067, 0.1125, 0.1562], ["B", 0.1287, 0.8017, 0.9281], ["O", 0.567, 0.651, 0.2819], ["B", 0.9697, 0.5047, 0.9869], ["B", 0.461, 0.8619, 0.5572], ["Ti", 0.0009, 0.4441, 0.723], ["B", 0.4923, 0.6562, 0.7917], ["O", 0.1106, 0.3095, 0.4085], ["O", 0.4339, 0.4589, 0.2], ["O", 0.2118, 0.7393, 0.9805], ["O", 0.1102, 0.4777, 0.2882], ["B", 0.757, 0.1412, 0.4026], ["O", 0.321, 0.2291, 0.5337], ["O", 0.5867, 0.4028, 0.7849], ["Ti", 0.9896, 0.4565, 0.1964], ["Ti", 0.7325, 0.572, 0.2863], ["O", 0.1695, 0.8958, 0.6858]]}, "structure_after_r2scan": {"lattice_angstrom": [[11.621, -0.015, 0.128], [-0.015, 11.572, 0.022], [0.128, 0.022, 11.827]], "sites_fractional": [["B", 0.9907, 0.8161, 0.1986], ["O", 0.5086, 0.2599, 0.0184], ["O", 0.4179, 0.6866, 0.096], ["B", 0.6351, 0.5428, 0.5132], ["O", 0.1802, 0.1236, 0.6487], ["O", 0.406, 0.117, 0.6468], ["O", 0.4275, 0.7936, 0.4691], ["Ti", 0.1739, 0.9458, 0.3201], ["O", 0.9018, 0.8227, 0.2795], ["O", 0.9951, 0.2905, 0.2116], ["O", 0.2299, 0.5351, 0.9288], ["O", 0.0983, 0.8502, 0.2266], ["O", 0.5266, 0.1683, 0.4976], ["O", 0.6193, 0.6948, 0.7974], ["Ti", 0.7337, 0.2981, 0.752], ["B", 0.5711, 0.2358, 0.4086], ["Ti", 0.4673, 0.9665, 0.2177], ["O", 0.108, 0.3705, 0.6229], ["B", 0.5731, 0.4762, 0.7063], ["Ti", 0.0747, 0.993, 0.598], ["O", 0.0505, 0.1548, 0.0737], ["B", 0.5321, 0.1499, 0.0547], ["B", 0.2381, 0.0009, 0.9558], ["O", 0.0626, 0.7615, 0.8681], ["Ti", 0.6498, 0.0394, 0.5956], ["O", 0.4185, 0.7044, 0.8447], ["O", 0.7353, 0.9458, 0.683], ["O", 0.089, 0.3454, 0.8334], ["O", 0.6762, 0.4944, 0.4156], ["Ti", 0.0115, 0.1867, 0.3552], ["Ti", 0.4914, 0.5412, 0.1529], ["O", 0.9563, 0.5231, 0.8835], ["O", 0.4586, 0.5047, 0.991], ["O", 0.468, 0.8834, 0.0883], ["B", 0.6865, 0.0294, 0.9666], ["B", 0.8084, 0.7538, 0.2658], ["O", 0.0383, 0.1455, 0.5034], ["Ti", 0.2965, 0.0087, 0.7105], ["O", 0.507, 0.3201, 0.3655], ["O", 0.4892, 0.5534, 0.7317], ["O", 0.8678, 0.3654, 0.7043], ["Ti", 0.9487, 0.6812, 0.8129], ["B", 0.8801, 0.6901, 0.0746], ["O", 0.1111, 0.0893, 0.2807], ["O", 0.9342, 0.9354, 0.6427], ["B", 0.9724, 0.2302, 0.1097], ["B", 0.8062, 0.1992, 0.986], ["Ti", 0.2011, 0.1687, 0.1342], ["Ti", 0.7019, 0.7718, 0.9051], ["O", 0.6834, 0.1809, 0.6747], ["B", 0.1472, 0.4239, 0.3689], ["O", 0.9705, 0.7712, 0.0953], ["O", 0.5645, 0.8887, 0.3018], ["Ti", 0.4756, 0.3701, 0.9154], ["Ti", 0.3312, 0.6467, 0.96], ["B", 0.838, 0.8909, 0.6944], ["O", 0.2644, 0.0478, 0.0591], ["Ti", 0.1985, 0.3807, 0.9302], ["O", 0.1335, 0.9305, 0.4656], ["O", 0.0527, 0.4274, 0.0392], ["O", 0.8541, 0.4872, 0.2709], ["O", 0.7333, 0.72, 0.3492], ["O", 0.9328, 0.5718, 0.0797], ["O", 0.9958, 0.5921, 0.6955], ["O", 0.5498, 0.9285, 0.5499], ["O", 0.5954, 0.6511, 0.5183], ["O", 0.8655, 0.1424, 0.3404], ["O", 0.2369, 0.2908, 0.0499], ["O", 0.636, 0.4843, 0.1634], ["O", 0.6357, 0.4678, 0.6092], ["O", 0.3435, 0.3438, 0.8549], ["O", 0.5805, 0.0765, 0.9752], ["Ti", 0.1629, 0.2482, 0.5517], ["O", 0.781, 0.0867, 0.0081], ["O", 0.1382, 0.9372, 0.9442], ["Ti", 0.5589, 0.7473, 0.3909], ["Ti", 0.3576, 0.3422, 0.3278], ["O", 0.3257, 0.9618, 0.2911], ["O", 0.7915, 0.6923, 0.166], ["O", 0.8348, 0.7019, 0.9603], ["O", 0.8392, 0.7909, 0.7608], ["O", 0.2554, 0.4405, 0.4037], ["O", 0.7624, 0.2538, 0.8938], ["O", 0.285, 0.2311, 0.2569], ["O", 0.6021, 0.7397, 0.0238], ["O", 0.3082, 0.0207, 0.8639], ["O", 0.3736, 0.8879, 0.6444], ["O", 0.8732, 0.2605, 0.0578], ["B", 0.4147, 0.1757, 0.549], ["B", 0.4987, 0.7733, 0.069], ["O", 0.6793, 0.2167, 0.3661], ["O", 0.7023, 0.9252, 0.9173], ["O", 0.7421, 0.0534, 0.4729], ["O", 0.5106, 0.1118, 0.1623], ["B", 0.1414, 0.8209, 0.9311], ["O", 0.5364, 0.6383, 0.2828], ["B", 0.982, 0.507, 0.9927], ["B", 0.4469, 0.8693, 0.5555], ["Ti", 0.0062, 0.4335, 0.732], ["B", 0.5097, 0.6543, 0.7899], ["O", 0.0932, 0.3223, 0.4056], ["O", 0.3882, 0.4478, 0.2115], ["O", 0.2303, 0.7621, 0.9774], ["O", 0.0937, 0.4954, 0.2941], ["B", 0.7602, 0.1367, 0.3939], ["O", 0.3262, 0.2363, 0.4994], ["O", 0.5954, 0.3921, 0.7891], ["Ti", 0.9833, 0.4553, 0.198], ["Ti", 0.7099, 0.5568, 0.2778], ["O", 0.1605, 0.9226, 0.6978]]}, "run_times": ["r²SCAN and HSE06 on the channel's crystal in our DFT code (8 atoms): 8 s on 16 vCPUs (Intel Xeon).", "melt, quench and vibrations of the glass with PET-MAD, 6 runs (110 atoms): 1,914 to 2,860 s each on 4 vCPUs (AMD EPYC).", "r²SCAN relaxation of the glass in our DFT code, 6 runs (110 atoms): 242 to 987 s each on 16 vCPUs (AMD EPYC, Intel Xeon).", "levels of the glass in our DFT code, once with HSE06 and twice with dielectric-dependent PBE0, 6 runs (110 atoms): 272 to 730 s each on 16 vCPUs (AMD EPYC, Intel Xeon).", "melt and quench of the insulator on the channel with PET-MAD, 10 runs (290 atoms): 755 to 3,116 s each on 16 vCPUs (AMD EPYC, Intel Xeon).", "r²SCAN relaxation of the stack in our DFT code, 10 runs (386 atoms): 198 to 792 s each on 16 vCPUs (Intel Xeon)."]}